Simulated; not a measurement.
{"formula": "Ca2CoRhN2", "space_group": "Pmmm", "property": "plasma frequency and Fermi velocity", "method": {"name": "r²SCAN", "program": "The DFT code and BoltzTraP2 26.3.1", "known_error": "In our tests on 28 metals, its plasma frequencies missed the measured ones by 13% in the median and were mostly too high, most of all in the magnets Fe and FeSn, at 1.7 and 2.6 times the measured."}, "notes": ["BoltzTraP2 interpolated the bands from 3430 irreducible k-points. The sums over the Fermi surface are at 300 K, without spin–orbit coupling. The plasma frequency is Drude's, unscreened. All electrons are taken to have one mean free path λ, which isn't calculated. Correlations that make electrons heavier are left out.", "These are the figures of the magnetic order that is given, and can change much with that order.", "The remaining notes are on the crystal's structure and ground state.", "r²SCAN can give a metal moments that are too large, or that the real one lacks, and can choose the wrong order."], "caution": "The crystal's structure or ground state is in some doubt; see the notes after the results.", "values": {"plasma_frequency_eV": 3.49, "rms_fermi_velocity_1e5_m_per_s": 4.71, "resistivity_times_mean_free_path_1e-16_ohm_m2": 21.2, "lowest_plasma_frequency_eV": 1.37, "highest_plasma_frequency_eV": 5.35, "resistivity_times_mean_free_path_along_best_axis_1e-16_ohm_m2": 10.6, "resistivity_times_mean_free_path_along_worst_axis_1e-16_ohm_m2": 128}, "structure": {"cell": {"a": 3.557, "b": 3.74, "c": 7.014}, "sites": [["Ca", "2q", 0, 0, 0.2493], ["Co", "1f", 0.5, 0.5, 0], ["Rh", "1h", 0.5, 0.5, 0.5], ["N", "1d", 0.5, 0, 0.5], ["N", "1e", 0, 0.5, 0]], "relaxed_in": "r²SCAN", "starting_structure": "a calculated one from the Open Quantum Materials Database"}, "ground_state": {"method": "r²SCAN", "program": "dft", "energy_above_hull_meV_per_atom": 1, "magnetic_order": "antiferromagnetic"}, "notes_on_the_results": {"notes": ["The plasma frequency is 5.35 eV along b, 2.48 along c and 1.37 along a, with a root mean square of 3.49. On their own k-mesh, these sums have 0.33 states per eV and atom at the Fermi level.", "The resistivity times λ is 10.6 × 10⁻¹⁶ Ω m² along b, 25.7 along c and 128 along a, with a harmonic mean of 21.2.", "The remaining notes are on the crystal's structure and ground state.", "Without a U, r²SCAN may turn an insulating nitride with moments into a metal: in our tests HSE06 opened a gap of over 0.3 eV in 12 of 40 such metals."]}, "run_times": {"this_property": ["r²SCAN single point with band energies, 14 runs (12 atoms, 512 k-points, spin-polarised): from 21 s (bands at 80 k-points) to 52 s (bands at 320 k-points) on 16 vCPUs (AMD EPYC), summing to 9.2 min.", "BoltzTraP2, band interpolation and Boltzmann transport, 4 runs (12 atoms, 8 bands): from 4 s (80 irreducible k-points) to 10 s (1,267 irreducible k-points) on 4 vCPUs (Intel Xeon), summing to 24 s.", "BoltzTraP2, band interpolation and Boltzmann transport (12 atoms, 8 bands, 3,430 irreducible k-points): 70 s on 32 vCPUs (AMD EPYC).", "Together these used 3.1 vCPU-hours."]}}